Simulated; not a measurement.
{"formula": "K2Cd(SeO4)2·2H2O", "space_group": "P-1", "property": "Bader charges", "method": {"name": "r²SCAN, with Bader's analysis of the density", "program": "our DFT code", "known_error": "In our tests on over 100 crystals, our DFT code's and VASP's mean charges of an element differed by 0.01 e in the median, and by about 0.3 e at most, in perchlorates, where our DFT code's match a calculation with all the electrons."}, "notes": ["Sites are numbered by element in the order of the structure's list, and are given only where an element's atoms differ by 0.05 e or more.", "A Bader charge is not an oxidation state: in a salt it's usually smaller, and in an alloy it also counts how the atoms share the space.", "Our own script averages the atoms' charges, and gives any maximum of the density on a bond between two like atoms of a non-metal or metalloid to those atoms.", "The remaining notes are on the crystal's structure and ground state.", "The gap in r²SCAN is typically 20 to 30% too narrow, by our tests."], "structure": {"cell": {"a": 6.593, "b": 7.529, "c": 11.42, "alpha": 72.03, "beta": 74.6, "gamma": 69.99}, "sites": [["K", "2i", 0.1993, 0.2502, 0.0977], ["K", "2i", 0.2677, 0.7337, 0.4228], ["Cd", "2i", 0.2489, 0.0297, 0.7515], ["H", "2i", 0.1758, 0.4271, 0.7099], ["H", "2i", 0.3053, 0.6297, 0.8413], ["H", "2i", 0.3456, 0.6887, 0.6972], ["H", "2i", 0.3641, 0.3357, 0.7918], ["Se", "2i", 0.2614, 0.769, 0.0749], ["Se", "2i", 0.2621, 0.235, 0.4162], ["O", "2i", 0.043, 0.4009, 0.3721], ["O", "2i", 0.1244, 0.8757, 0.1916], ["O", "2i", 0.1221, 0.6501, 0.0463], ["O", "2i", 0.1867, 0.0918, 0.5523], ["O", "2i", 0.2357, 0.7191, 0.7716], ["O", "2i", 0.3082, 0.32, 0.7248], ["O", "2i", 0.316, 0.9432, 0.9512], ["O", "2i", 0.3758, 0.0962, 0.3142], ["O", "2i", 0.4402, 0.3365, 0.426], ["O", "2i", 0.4984, 0.6251, 0.1129]], "relaxed_in": "r²SCAN", "starting_structure": "a measured one from the Crystallography Open Database"}, "values": {"mean_charges_e": {"K": 0.89, "Cd": 1.44, "H": 0.64, "Se": 2.96, "O": -1.17}, "charges_of_unlike_sites_e": {"O1": -1.15, "O2": -1.15, "O3": -1.13, "O4": -1.15, "O5": -1.24, "O6": -1.25, "O7": -1.16, "O8": -1.16, "O9": -1.15, "O10": -1.16}, "mean_basin_volumes_Å3": {"K": 19.6, "Cd": 14.6, "H": 1.7, "Se": 8.5, "O": 17.1}}, "ground_state": {"method": "r²SCAN", "program": "our DFT code", "energy_above_hull_meV_per_atom": 0, "magnetic_order": "none"}, "run_times": {"this_property": ["Our DFT code, r²SCAN single point with Bader charges (38 atoms, 90 k-points): 29 s on 16 vCPUs (AMD EPYC)."]}}